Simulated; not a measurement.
{"formula": "C2H13B11KNO", "space_group": "C2/m", "property": "phonon spectrum", "method": {"name": "harmonic phonons by finite displacements in r²SCAN+rVV10", "program": "The DFT code for the forces and phonopy 4.13 for the interpolation, with our own scripts for the force constants and sums", "known_error": "In our tests of r²SCAN on insulators without moments, the highest optical frequency at Γ, without any longitudinal shift, was typically 1.3% from the measured one (91 crystals) and the entropy at 298 K 1.2% (62), with nine in ten within about 6 and 4%, but one soft polar mode was 30% too low."}, "notes": ["The force constants are from frozen waves at 6 distinct wavevectors, on a superlattice that is at least 14 Å across.", "The LO–TO splitting is from Born charges and ε∞ found by perturbation theory with r²SCAN.", "The optical frequencies at Γ are without the shift of the longitudinal modes.", "The sums over the modes are given whether or not the crystal survives to each temperature, and leave out anharmonicity and thermal expansion.", "An instability between the calculated wavevectors could be missed, as could a weak one to a uniform strain.", "The Debye temperature is that of a Debye spectrum with the same mean frequency, and can lie far from the usual one, which rests on the sound waves.", "The dispersion's lines are in the reciprocal axes of the conventional cell, and run from Γ up to the wave that doubles the primitive cell. A point with * is interpolated, which is least sure for the lowest branches, and can make a real mode imaginary. At ζ = 0 the longitudinal modes have their shift for that direction. Only the lowest and the highest modes are listed, and … stands for the rest.", "Wavevectors q are in the reciprocal axes of the conventional cell.", "The remaining notes are on the crystal's structure and ground state.", "The gap in r²SCAN+rVV10 is typically 20 to 30% too narrow, by our tests."], "caution": "Some of these results are doubtful; see the notes after them.", "values": {"has_imaginary_modes": null, "highest_frequency_cm-1": 3192, "optical_frequencies_at_gamma_cm-1": [34, 56, 57, 65, 74, 75, 90, 90, 98, 108, 120, 130, 135, 138, 139, 143, 143, 195, 206, 224, 254, 334, 338, 348, 351, 422, 440, 496, 498, 504, 505, 556, 557, 575, 577, 579, 580, 580, 582, 586, 586, 596, 597, 606, 606, 644, 645, 680, 680, 685, 686, 703, 705, 712, 712, 725, 725, 741, 742, 742, 749, 752, 754, 757, 760, 761, 764, 764, 765, 771, 771, 779, 779, 780, 782, 783, 784, 785, 787, 791, 792, 803, 804, 812, 813, 832, 857, 859, 859, 872, 873, 876, 877, 918, 918, 925, 925, 925, 926, 930, 930, 931, 932, 935, 936, 937, 939, 948, 948, 950, 951, 954, 955, 965, 965, 968, 968, 969, 970, 974, 974, 985, 985, 986, 986, 1002, 1003, 1038, 1048, 1064, 1067, 1068, 1069, 1084, 1085, 1233, 1237, 1351, 1354, 1426, 1431, 1513, 1514, 1690, 1721, 2577, 2589, 2592, 2594, 2598, 2604, 2636, 2636, 2643, 2643, 2644, 2644, 2652, 2653, 2655, 2656, 2657, 2662, 2666, 2669, 2690, 2691, 3048, 3051, 3131, 3173], "highest_longitudinal_frequency_at_gamma_cm-1": 3192, "frequencies_at_zone_boundary_cm-1": {"q = (0, 0, 1/2)": [14, 27, 32, 45, 53, 62, 71, 74, 74, 86, 91, 94, 94, 118, 124, 131, 134, 142, 157, 159, 195, 204, 222, 254, 333, 338, 347, 353, 422, 440, 496, 498, 504, 505, 555, 558, 575, 577, 580, 580, 580, 582, 586, 586, 596, 597, 606, 606, 641, 648, 679, 680, 684, 687, 703, 705, 712, 712, 724, 729, 742, 742, 742, 748, 753, 753, 757, 760, 761, 764, 764, 765, 770, 771, 779, 780, 780, 780, 784, 784, 785, 785, 791, 792, 804, 804, 812, 813, 832, 857, 859, 859, 872, 873, 876, 876, 918, 919, 925, 925, 926, 926, 930, 930, 931, 933, 934, 935, 939, 939, 948, 949, 949, 952, 954, 955, 965, 965, 968, 969, 969, 970, 974, 974, 985, 985, 986, 986, 1002, 1002, 1038, 1048, 1066, 1067, 1069, 1069, 1085, 1085, 1233, 1237, 1354, 1358, 1428, 1431, 1513, 1515, 1690, 1737, 2578, 2589, 2592, 2594, 2603, 2604, 2636, 2636, 2643, 2644, 2644, 2644, 2652, 2653, 2655, 2656, 2657, 2662, 2667, 2670, 2690, 2691, 3048, 3051, 3131, 3173], "q = (1/2, 1/2, 0)": [38, 45, 49, 51, 61, 69, 70, 74, 78, 88, 92, 98, 105, 118, 120, 126, 138, 140, 148, 150, 197, 214, 223, 255, 335, 338, 347, 352, 420, 443, 497, 498, 505, 506, 557, 558, 575, 577, 580, 580, 582, 583, 587, 590, 597, 597, 605, 607, 641, 645, 679, 680, 684, 685, 702, 705, 710, 711, 723, 724, 741, 742, 746, 746, 752, 752, 756, 759, 761, 763, 764, 764, 771, 772, 779, 781, 781, 782, 782, 783, 786, 787, 791, 793, 803, 803, 812, 813, 832, 857, 859, 860, 873, 873, 876, 877, 918, 919, 924, 925, 926, 926, 930, 930, 931, 932, 934, 936, 938, 938, 947, 949, 949, 949, 953, 954, 965, 966, 968, 968, 970, 970, 975, 975, 983, 984, 985, 986, 1003, 1003, 1039, 1048, 1065, 1066, 1070, 1071, 1085, 1087, 1234, 1237, 1346, 1357, 1426, 1431, 1514, 1514, 1691, 1717, 2577, 2590, 2592, 2592, 2600, 2601, 2636, 2637, 2643, 2644, 2645, 2645, 2653, 2654, 2655, 2656, 2658, 2663, 2666, 2669, 2691, 2692, 3048, 3051, 3132, 3181], "q = (1, 0, 0)": [40, 46, 50, 61, 63, 66, 69, 70, 72, 87, 102, 106, 116, 121, 125, 129, 137, 139, 142, 143, 198, 208, 225, 252, 335, 339, 348, 350, 422, 443, 497, 499, 506, 507, 557, 560, 573, 577, 580, 581, 582, 585, 589, 591, 596, 597, 605, 605, 641, 642, 679, 679, 682, 685, 700, 705, 709, 710, 722, 724, 740, 741, 744, 749, 751, 751, 757, 758, 759, 760, 764, 767, 772, 773, 778, 779, 780, 782, 785, 786, 787, 788, 788, 790, 802, 803, 812, 814, 831, 857, 858, 859, 874, 874, 877, 877, 918, 920, 924, 925, 925, 926, 929, 930, 931, 931, 935, 935, 939, 939, 945, 947, 948, 951, 952, 953, 965, 967, 968, 970, 971, 971, 975, 975, 982, 982, 985, 986, 1004, 1004, 1038, 1049, 1064, 1066, 1071, 1072, 1087, 1088, 1236, 1236, 1345, 1357, 1425, 1432, 1514, 1514, 1694, 1712, 2576, 2588, 2593, 2596, 2598, 2600, 2636, 2638, 2642, 2642, 2647, 2648, 2652, 2653, 2655, 2657, 2657, 2663, 2665, 2669, 2691, 2693, 3049, 3051, 3132, 3183], "q = (1/2, 1/2, 1/2)": [41, 46, 52, 56, 60, 64, 71, 73, 77, 89, 95, 98, 104, 115, 119, 126, 130, 139, 153, 161, 197, 210, 222, 255, 335, 338, 348, 352, 421, 443, 497, 498, 506, 506, 557, 558, 575, 576, 580, 580, 582, 583, 587, 590, 597, 597, 605, 607, 642, 644, 679, 680, 684, 685, 702, 704, 710, 711, 724, 724, 741, 741, 746, 747, 752, 752, 756, 759, 761, 762, 764, 764, 771, 772, 780, 780, 781, 781, 782, 783, 785, 787, 791, 792, 803, 803, 813, 813, 832, 857, 860, 860, 873, 873, 876, 877, 918, 919, 924, 925, 926, 926, 930, 930, 931, 931, 935, 936, 938, 939, 947, 949, 949, 949, 954, 954, 966, 966, 968, 968, 970, 970, 975, 975, 983, 983, 986, 986, 1003, 1003, 1039, 1048, 1065, 1066, 1070, 1071, 1086, 1086, 1234, 1237, 1346, 1357, 1426, 1431, 1514, 1514, 1692, 1720, 2577, 2590, 2592, 2592, 2600, 2601, 2636, 2637, 2643, 2643, 2645, 2646, 2653, 2654, 2655, 2656, 2658, 2663, 2665, 2669, 2691, 2691, 3048, 3051, 3132, 3180], "q = (1, 0, 1/2)": [45, 50, 58, 61, 66, 69, 74, 79, 80, 93, 93, 94, 98, 121, 121, 122, 130, 135, 157, 158, 198, 203, 224, 252, 336, 338, 349, 351, 423, 442, 497, 499, 506, 507, 558, 559, 575, 575, 580, 581, 582, 585, 589, 591, 596, 597, 604, 606, 639, 644, 679, 679, 682, 685, 702, 702, 709, 709, 722, 725, 740, 741, 743, 750, 751, 751, 758, 758, 759, 759, 764, 767, 772, 773, 779, 779, 779, 782, 785, 787, 787, 787, 789, 790, 802, 803, 812, 814, 831, 857, 858, 859, 874, 874, 877, 877, 919, 919, 924, 925, 925, 926, 929, 930, 931, 931, 935, 936, 937, 939, 946, 946, 949, 951, 952, 953, 966, 966, 969, 970, 970, 971, 975, 975, 982, 982, 985, 986, 1003, 1004, 1038, 1049, 1065, 1066, 1072, 1072, 1087, 1088, 1236, 1236, 1345, 1358, 1425, 1432, 1514, 1514, 1695, 1712, 2576, 2588, 2593, 2596, 2598, 2600, 2637, 2637, 2642, 2642, 2648, 2648, 2652, 2653, 2655, 2656, 2657, 2663, 2665, 2668, 2691, 2692, 3049, 3051, 3132, 3181]}, "dispersion_cm-1": {"(ζ, 0, 0)": {"ζ = 0": [0, 0, 0, 34, 56, 57, 65, 75, 83, 90, 90, 98, 109, 120, 130, 135, 138, "…", 2693, 3048, 3051, 3131, 3191], "ζ = 1/2*": [34, 34, 50, 57, 57, 63, 65, 69, 77, 88, 91, 99, 104, 120, 126, "…", 2693, 3048, 3051, 3131, 3188], "ζ = 1": [40, 46, 50, 61, 63, 66, 69, 70, 71, 87, 102, 106, 116, 121, 125, "…", 2693, 3049, 3051, 3132, 3183]}, "(0, ζ, 0)": {"ζ = 0": [0, 0, 0, 34, 57, 57, 65, 74, 75, 90, 98, 105, 108, 120, 131, 135, 138, "…", 2691, 3048, 3051, 3131, 3173], "ζ = 1/2*": [28, 43, 49, 50, 54, 69, 71, 76, 77, 93, 93, 104, 113, 121, 122, "…", 2691, 3048, 3051, 3132, 3177], "ζ = 1": [40, 46, 50, 61, 63, 66, 69, 70, 71, 87, 102, 106, 116, 121, 125, "…", 2693, 3049, 3051, 3132, 3183]}, "(0, 0, ζ)": {"ζ = 0": [0, 0, 0, 34, 56, 57, 65, 75, 75, 90, 90, 98, 108, 120, 130, 135, 138, "…", 2691, 3048, 3051, 3131, 3173], "ζ = 1/4*": [10, 17, 30, 40, 54, 59, 60, 73, 79, 86, 91, 97, 103, 119, 131, "…", 2691, 3048, 3051, 3131, 3173], "ζ = 1/2": [14, 27, 32, 45, 53, 62, 71, 74, 74, 86, 91, 94, 94, 118, 124, "…", 2691, 3048, 3051, 3131, 3173]}}, "density_of_states": {"bin_width_cm-1": 200, "percent_of_modes": [12, 4, 10, 22, 25, 6, 2, 2, 1, 0, 0, 0, 3, 10, 0, 2]}, "mean_frequency_cm-1": 1022, "mean_frequency_by_element_cm-1": {"K": 99, "B": 724, "C": 856, "O": 470, "N": 749, "H": 1435}, "debye_temperature_of_the_mean_frequency_K": 1961, "widest_gap_cm-1": 832, "branch_groups": [{"branches": 20, "range_cm-1": [0, 162], "kinetic_energy_percent": {"B": 40, "K": 29}}, {"branches": 2, "range_cm-1": [195, 215], "kinetic_energy_percent": {"H": 28, "O": 25, "C": 24, "B": 17}}, {"branches": 1, "range_cm-1": [222, 225], "kinetic_energy_percent": {"O": 67, "C": 17}}, {"branches": 1, "range_cm-1": [252, 255], "kinetic_energy_percent": {"H": 36, "O": 31, "C": 23}}, {"branches": 2, "range_cm-1": [333, 339], "kinetic_energy_percent": {"N": 48, "B": 33}}, {"branches": 2, "range_cm-1": [346, 353], "kinetic_energy_percent": {"B": 27, "C": 23, "O": 23, "N": 17}}, {"branches": 1, "range_cm-1": [420, 423], "kinetic_energy_percent": {"N": 31, "O": 29, "C": 17, "B": 16}}, {"branches": 1, "range_cm-1": [440, 445], "kinetic_energy_percent": {"N": 35, "O": 26, "B": 15, "C": 14}}, {"branches": 4, "range_cm-1": [496, 507], "kinetic_energy_percent": {"B": 88, "H": 12}}, {"branches": 2, "range_cm-1": [555, 560], "kinetic_energy_percent": {"B": 85, "H": 14}}, {"branches": 10, "range_cm-1": [573, 598], "kinetic_energy_percent": {"B": 78, "H": 13}}, {"branches": 2, "range_cm-1": [604, 607], "kinetic_energy_percent": {"B": 82}}, {"branches": 2, "range_cm-1": [639, 648], "kinetic_energy_percent": {"B": 72, "H": 13}}, {"branches": 4, "range_cm-1": [679, 687], "kinetic_energy_percent": {"B": 71, "H": 29}}, {"branches": 4, "range_cm-1": [700, 712], "kinetic_energy_percent": {"B": 58, "H": 34}}, {"branches": 2, "range_cm-1": [722, 729], "kinetic_energy_percent": {"B": 45, "H": 39}}, {"branches": 24, "range_cm-1": [740, 793], "kinetic_energy_percent": {"B": 53, "H": 44}}, {"branches": 2, "range_cm-1": [802, 804], "kinetic_energy_percent": {"B": 54, "H": 41}}, {"branches": 2, "range_cm-1": [812, 814], "kinetic_energy_percent": {"C": 40, "B": 36, "H": 24}}, {"branches": 1, "range_cm-1": [831, 832], "kinetic_energy_percent": {"H": 82}}, {"branches": 3, "range_cm-1": [857, 863], "kinetic_energy_percent": {"H": 39, "C": 34, "B": 19}}, {"branches": 4, "range_cm-1": [872, 877], "kinetic_energy_percent": {"B": 62, "H": 38}}, {"branches": 14, "range_cm-1": [918, 939], "kinetic_energy_percent": {"H": 65, "B": 33}}, {"branches": 6, "range_cm-1": [945, 955], "kinetic_energy_percent": {"H": 54, "B": 45}}, {"branches": 12, "range_cm-1": [965, 986], "kinetic_energy_percent": {"H": 64, "B": 33}}, {"branches": 2, "range_cm-1": [1002, 1004], "kinetic_energy_percent": {"H": 79, "B": 19}}, {"branches": 1, "range_cm-1": [1038, 1039], "kinetic_energy_percent": {"H": 66, "C": 30}}, {"branches": 1, "range_cm-1": [1047, 1049], "kinetic_energy_percent": {"H": 70, "C": 27}}, {"branches": 4, "range_cm-1": [1064, 1072], "kinetic_energy_percent": {"H": 53, "B": 42}}, {"branches": 2, "range_cm-1": [1084, 1088], "kinetic_energy_percent": {"H": 54, "B": 40}}, {"branches": 2, "range_cm-1": [1233, 1237], "kinetic_energy_percent": {"C": 65, "N": 20}}, {"branches": 2, "range_cm-1": [1345, 1359], "kinetic_energy_percent": {"N": 39, "C": 35, "H": 25}}, {"branches": 2, "range_cm-1": [1425, 1432], "kinetic_energy_percent": {"H": 81}}, {"branches": 2, "range_cm-1": [1513, 1515], "kinetic_energy_percent": {"H": 54, "O": 17, "C": 15, "N": 14}}, {"branches": 1, "range_cm-1": [1690, 1695], "kinetic_energy_percent": {"C": 48, "H": 29, "O": 13, "N": 10}}, {"branches": 1, "range_cm-1": [1712, 1744], "kinetic_energy_percent": {"C": 57, "O": 18, "H": 18}}, {"branches": 1, "range_cm-1": [2576, 2579], "kinetic_energy_percent": {"H": 91}}, {"branches": 5, "range_cm-1": [2588, 2604], "kinetic_energy_percent": {"H": 91}}, {"branches": 14, "range_cm-1": [2636, 2670], "kinetic_energy_percent": {"H": 91}}, {"branches": 2, "range_cm-1": [2690, 2693], "kinetic_energy_percent": {"H": 91}}, {"branches": 2, "range_cm-1": [3048, 3051], "kinetic_energy_percent": {"H": 92}}, {"branches": 1, "range_cm-1": [3131, 3132], "kinetic_energy_percent": {"H": 92}}, {"branches": 1, "range_cm-1": [3173, 3192], "kinetic_energy_percent": {"H": 92}}], "zero_point_energy_meV_per_atom": 190.1, "vibrational_free_energy_meV_per_atom": {"50 K": 190, "100 K": 189, "200 K": 185, "298 K": 178, "600 K": 137, "1000 K": 45}, "vibrational_entropy_J_per_K_mol_atoms": {"50 K": 1.1, "100 K": 2.7, "200 K": 5.4, "298 K": 8.3, "600 K": 17.4, "1000 K": 26.8}, "isochoric_heat_capacity_J_per_K_mol_atoms": {"50 K": 1.7, "100 K": 2.9, "200 K": 5.6, "298 K": 9.2, "600 K": 16.4, "1000 K": 20.3}, "isochoric_specific_heat_at_298_K_J_per_g_K": 1.19, "mean_on_site_force_constant_N_per_m": {"K": 27, "B": 453, "C": 736, "O": 443, "N": 795, "H": 168}, "rms_displacement_along_one_axis_at_298_K_Å": null, "rms_displacement_along_one_axis_at_0_K_Å": null, "rms_displacement_by_axis_at_298_K_Å": null}, "structure": {"cell": {"a": 10.753, "b": 8.984, "c": 11.655, "beta": 102.14}, "sites": [["K", "4i", 0.2378, 0, 0.1537], ["B", "4i", 0.0609, 0, 0.7235], ["B", "4i", 0.1418, 0, 0.8728], ["B", "4i", 0.3801, 0, 0.8014], ["B", "8j", 0.1467, 0.16, 0.7853], ["B", "8j", 0.1547, 0.0995, 0.6425], ["B", "8j", 0.2062, 0.34, 0.2586], ["B", "8j", 0.2128, 0.4007, 0.1162], ["C", "4i", 0.2934, 0, 0.661], ["C", "4i", 0.3087, 0, 0.4562], ["O", "4i", 0.3674, 0, 0.3756], ["N", "4i", 0.3639, 0, 0.5699], ["H", "4i", 0.0519, 0, 0.3051], ["H", "4i", 0.0822, 0, 0.9486], ["H", "4i", 0.2045, 0, 0.4382], ["H", "4i", 0.4621, 0, 0.5935], ["H", "4i", 0.4924, 0, 0.8155], ["H", "8j", 0.0932, 0.2723, 0.7991], ["H", "8j", 0.1198, 0.1653, 0.5533], ["H", "8j", 0.1491, 0.2365, 0.2847], ["H", "8j", 0.1629, 0.3303, 0.032]], "relaxed_in": "r²SCAN+rVV10", "starting_structure": "a measured one from the Crystallography Open Database"}, "ground_state": {"method": "r²SCAN+rVV10", "program": "dft", "energy_above_hull_meV_per_atom": 202, "magnetic_order": "none"}, "notes_on_the_results": {"notes": ["The mode of 14 cm⁻¹ at q = (0, 0, 1/2) is within the calculation's noise of zero, and so might be imaginary.", "The zone's boundary is listed only where a wave doubles the cell. The softest mode there has 70% of its kinetic energy on B and 13% on K, and moves the atoms mostly along b. H moves furthest.", "A mode at Γ or on the zone's boundary is too soft, beside the calculation's noise, to be sure of its frequency or that it's real, so the displacements are unsettled and may be far off, and the sums at 50 to 200 K are less sure than the rest."]}, "run_times": {"this_property": ["r²SCAN+rVV10 single point, 430 runs: from 6 s (58 atoms, 32 k-points) to 47 s (116 atoms, 16 k-points) on 16 vCPUs, summing to 2.9 h.", "r²SCAN DFPT permittivity and Born charges with their ground state (58 atoms, 18 k-points, further k-points of its own for the field's response): 21 s on 16 vCPUs (Intel Xeon).", "phonopy, phonon spectrum and thermal properties from given force constants (58 atoms): 56 s on 4 vCPUs (Intel Xeon).", "phonopy, phonon density of states from given force constants (58 atoms): 7 s on 4 vCPUs (Intel Xeon).", "phonopy, phonon dispersion from given force constants (58 atoms): 4 s on 4 vCPUs (Intel Xeon).", "Together these used 47 vCPU-hours."]}}